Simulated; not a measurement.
{"formula": "Pd2Ge", "space_group": "P-62m", "property": "relaxed structure and ground state", "method": {"name": "vdW-DF-cx", "program": "VASP 6.6.1", "in_general": "The crystal is relaxed with density functional theory in VASP, a plane-wave PAW code, using vdW-DF-cx, a nonlocal van der Waals functional, with spin. DFT starts from a learned potential's guess (PET-MAD or PET-OMat) where that lies near the starting structure, and from the starting structure too where the guess goes far. A few collinear magnetic orders are tried wherever a moment survives, and the relaxation keeps the starting symmetry unless such an order lowers it. All this is at 0 K, for perfectly ordered crystals, without zero-point energy, spin–orbit coupling or a Hubbard U. VASP gives the energies, forces and stresses, and our own optimiser moves the atoms and the cell, with the stress corrected for the finite cutoff."}, "structure": {"cell": {"a": 6.743, "c": 3.382}, "sites": [["Pd", "3f", 0.3896, 0, 0], ["Pd", "3g", 0.7284, 0, 0.5], ["Ge", "1a", 0, 0, 0], ["Ge", "2d", "1/3", "2/3", 0.5]], "relaxed_in": "vdW-DF-cx", "starting_structure": "a calculated one from the Materials Project", "before_relaxation": {"space_group": "P-62m", "cell": {"a": 6.693, "c": 3.498}, "sites": [["Pd", "3f", 0.3936, 0, 0], ["Pd", "3g", 0.7334, 0, 0.5], ["Ge", "1a", 0, 0, 0], ["Ge", "2d", "1/3", "2/3", 0.5]]}}, "values": {"volume_Å3_per_atom": 14.79, "density_g_per_cm3": 10.68, "formation_energy_eV_per_atom": -0.565, "band_gap_eV": 0.0, "magnetic_order": "none"}, "notes_on_the_results": {"notes": ["Relaxed Pd₂Ge: space group P-62m, 9 atoms in the primitive cell, 14.79 Å³ per atom, 10.68 g/cm³", "Neighbours: Pd1 has 5 Ge (1 at 2.63 and 4 at 2.68 Å) and 6 Pd (2 at 2.84 and 4 at 2.88 Å). Pd2 has 4 Ge (2 at 2.48 and 2 at 2.49 Å) and 6 Pd (2 at 2.84 and 4 at 2.88 Å). Ge1 has 9 Pd (6 at 2.49 and 3 at 2.63 Å) [tricapped trigonal prism]. Ge2 has 9 Pd (3 at 2.48 and 6 at 2.68 Å). The shortest Ge–Ge distance is 3.38 Å.", "Formation energy: −0.565 eV per atom, from fcc Pd (space group Fm-3m) and Ge (space group Fd-3m).", "Magnetism: no moments. No lower state came from starting with parallel spins.", "Band gap (vdW-DF-cx): none, so it is a metal. Its electrons could fill whole bands, but these overlap the next by at least 1.88 eV. The density of states at the Fermi level, averaged over about 0.1 eV, is 0.21 per eV per atom."]}, "run_times": {"this_calculation": ["VASP, vdW-DF-cx single point, 4 runs (9 atoms): from 36 s (225 k-points, light settings) to 88 s (225 k-points, spin-polarised, light settings) on 16 vCPUs, summing to 4.3 min.", "The learned potential PET-OMat, finite-difference Hessian to precondition DFT's relaxation, 2 runs (9 atoms): 11 to 12 s each on 4 vCPUs (AMD EPYC).", "VASP, vdW-DF-cx relaxation, 2 runs (9 atoms): 3.6 min (432 k-points, 3 steps) and 4.0 min (225 k-points, 4 steps) on 16 vCPUs (AMD EPYC).", "VASP, vdW-DF-cx single point with band energies (9 atoms, 432 k-points, bands at 98 k-points): 2.1 min on 16 vCPUs (AMD EPYC).", "Together these used 3.8 vCPU-hours."]}}